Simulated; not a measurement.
{"formula": "C8H24Cl4N2Pb", "space_group": "Cmc2_1", "property": "refractive index and optical absorption", "method": {"name": "r²SCAN with spin–orbit coupling, by independent particles, with the shift that would give HSE06's gap without the coupling, and without excitons, local fields or phonons", "program": "dft", "known_error": "In our tests it missed 15 measured gaps of compounds of Tl, Pb or Bi by 0.4 eV on average, mostly too low, and eight refractive indices were 4% too high."}, "notes": ["Each transition is smeared by 0.1 eV, which limits how well an onset is placed.", "Local fields would lower the index and the absorption most for light polarised perpendicular to its layers. In our tests on four layered semiconductors, that index less the one within the layers was 0.2 to 0.6 too high, so a large birefringence may be half the real one, and a small one many times too small or of the wrong sign.", "If this is a halide perovskite, its gap with the coupling is far too narrow: in our tests by 0.5 eV with germanium, and in static cubic cells by 1.1 to 2.1 with tin and 1.5 with lead.", "The remaining notes are on the crystal's structure and ground state.", "Without spin–orbit coupling, the gap in r²SCAN+rVV10 of a halide of Tl or Pb is typically about 10% too narrow.", "With spin–orbit coupling a gap in r²SCAN+rVV10 is usually too narrow, so it needn't be nearer the real one than the gap without."], "structure": {"cell": {"a": 27.25, "b": 7.938, "c": 7.722}, "sites": [["N", "8b", 0.0874, 0.1628, -0.0041], ["H", "8b", 0.0503, 0.1766, 0.0081], ["H", "8b", 0.0959, 0.1826, 0.8664], ["H", "8b", 0.0959, 0.0393, 0.0276], ["H", "8b", 0.1021, 0.259, 0.2428], ["H", "8b", 0.1011, 0.4108, 0.0745], ["H", "8b", 0.1789, 0.1349, 0.1116], ["H", "8b", 0.1786, 0.2958, 0.9549], ["H", "8b", 0.1867, 0.3482, 0.3462], ["H", "8b", 0.1844, 0.511, 0.1923], ["H", "8b", 0.228, 0.0553, 0.7779], ["H", "8b", 0.2378, 0.0958, 0.5557], ["H", "8b", 0.236, 0.2636, 0.7045], ["Pb", "4a", 0, 0.2629, 0.567], ["C", "8b", 0.1135, 0.2848, 0.1099], ["C", "8b", 0.1684, 0.2664, 0.0888], ["C", "8b", 0.1965, 0.3808, 0.2127], ["C", "8b", 0.2516, 0.3662, 0.1867], ["Cl", "4a", 0, 0.0475, 0.2637], ["Cl", "4a", 0, 0.4169, 0.8975], ["Cl", "8b", 0.1058, 0.2255, 0.5939]], "relaxed_in": "r²SCAN+rVV10", "starting_structure": "a measured one from the Crystallography Open Database"}, "values": {"refractive_index_at_long_wavelengths": 1.71, "electronic_permittivity": 2.91, "refractive_index_at_589_nm": 1.75, "refractive_index_at_589_nm_by_polarisation": {"along a": 1.72, "along b": 1.78, "along c": 1.77}, "birefringence_at_long_wavelengths": 0.039, "birefringence_at_589_nm": 0.056, "abbe_number": 17, "onset_of_direct_absorption_at_1_per_μm_eV": 3.05, "onset_above_band_gap_eV": 0.01, "onset_of_direct_absorption_at_10_per_μm_eV": 4.22, "direct_absorption_at_589_nm_per_μm": 0, "efficiency_of_an_ideal_solar_cell_0.5_μm_thick_by_direct_absorption_percent": 3.8}, "ground_state": {"method": "r²SCAN+rVV10", "program": "dft", "energy_above_hull_meV_per_atom": 46, "magnetic_order": "none"}, "notes_on_the_results": {"notes": ["Every transition is moved up by 0.43 eV, which without the coupling would make the least direct gap 4.05 eV, as in HSE06. The coupling narrows r²SCAN's least direct gap by 1.00 eV, to 2.62 eV, which the shift makes 3.05 eV. It narrows r²SCAN's band gap by 1.00 eV, and the same change turns the 4.03 eV in HSE06 into 3.04 eV.", "Some polarisation reaches 1 per μm at 3.05 eV, and at 3.51 eV all of them do, a spread of 0.46 eV. By axis, it is first reached at 3.51 eV along a, 3.05 eV along b and 3.05 eV along c.", "Up to 10 eV, the mean ε₂, smoothed by 0.1 eV, has peaks of 0.97 at 4.3 eV, 1.7 at 5.5 eV and 1.6 at 7.0 eV.", "Sunlight (AM1.5G) offers 1.7 mA/cm² above the band gap of 3.04 eV, of which a film 500 nm thick on a mirror, with no reflection at its front, absorbs 1.5. With only the radiative loss of a perfect absorber with that gap, a film's efficiency would be 3.8%.", "Without the coupling, by the same functional and shift, absorption would reach 1 per μm at 4.05 eV, which is 0.02 eV above its band gap of 4.03 eV; the spread between polarisations would be 0.87 eV; the index at 589 nm would be 1.72; the Abbe number would be 26.3; a film's efficiency would be 0.0%."]}, "run_times": {"this_property": ["r²SCAN single point, 2 runs (78 atoms): 19 s (15 k-points) and 28 s (48 k-points) on 16 vCPUs (AMD EPYC).", "r²SCAN single point with band energies, 5 runs (78 atoms, 15 k-points): from 25 s (bands at 10 k-points) to 47 s (bands at 28 k-points) on 16 vCPUs (AMD EPYC), summing to 2.9 min.", "HSE06 single point with band energies (78 atoms, 9 k-points, bands at 4 k-points): 65 s on 32 vCPUs (AMD EPYC).", "r²SCAN+SOC single point with band energies (78 atoms, 15 k-points, with a search for the band edges over many further k-points): 45 s on 16 vCPUs (AMD EPYC).", "r²SCAN+SOC single point with independent-particle optics (78 atoms, 60 k-points, 480-point k-mesh for the optics, 392 empty bands): 2.3 h on 32 vCPUs (Intel Xeon).", "r²SCAN single point with independent-particle optics, 2 runs (78 atoms, 196 empty bands): 13 min (24 k-points, k·p interpolation between the k-points) and 16 min (60 k-points, 480-point k-mesh for the optics) on 16 vCPUs (AMD EPYC).", "Together these used 85 vCPU-hours."]}}